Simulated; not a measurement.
{"formula": "SrN2", "space_group": "I4/mmm", "property": "band gap", "method": {"name": "HSE06, without phonons or spin–orbit coupling", "program": "dft", "known_error": "We have no test on such magnets, and in our tests on 44 magnetic insulators of 3d metals HSE06 missed the measured gap by 0.7 eV on average."}, "notes": ["Whether the gap is direct is judged in the zone of the magnetic cell, which is twice as large as the crystal's primitive cell and folds its bands.", "The remaining notes are on the crystal's structure and ground state.", "The measured crystal that matches it was made under high pressure, and may be only metastable at normal pressure.", "r²SCAN makes azides too stable beside N₂. So an azide can seem stable though the real one would release energy by giving off N₂."], "caution": "The crystal's structure or ground state is in some doubt; see the notes after the results.", "values": {"band_gap_eV": 0.94, "gap_type": "indirect", "least_direct_gap_eV": 1.7, "sizes_of_the_largest_moments_within_atomic_spheres_μB": {"N": 0.29}}, "structure": {"cell": {"a": 3.832, "c": 6.302}, "sites": [["Sr", "2a", 0, 0, 0], ["N", "4e", 0, 0, 0.4001]], "relaxed_in": "r²SCAN", "starting_structure": "a measured one from the Crystallography Open Database"}, "ground_state": {"method": "r²SCAN", "program": "dft", "energy_above_hull_meV_per_atom": 0, "band_gap_eV": 0.0, "magnetic_order": "antiferromagnetic"}, "notes_on_the_results": {"notes": ["The structure was relaxed as a metal's, since r²SCAN leaves it no gap.", "The remaining notes are on the crystal's structure and ground state.", "Only some starts reach its moments, and DFT often gives such a metal moments that the real one lacks, so this one's may not be real.", "The ground state's bands, in r²SCAN, touch or overlap only slightly, and that functional can close a real gap."]}, "run_times": {"this_property": ["HSE06 single point with band energies, 2 runs (6 atoms, 245 k-points, spin-polarised): 73 s (bands at 4 k-points) and 2.1 min (bands at 7 k-points) on 16 vCPUs."]}}